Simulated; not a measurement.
{"material": "amorphous Al₀.₅In₀.₅O₁.₀₉N₀.₂₇ on GaN", "family": "amorphous insulators on GaN and silicon carbide", "design": {"channel": "GaN", "host": "In", "guest": "Al", "share": 0.5, "nitrogen": 0.2}, "what": "one periodic stack of amorphous Al₀.₅In₀.₅O₁.₀₉N₀.₂₇ and GaN(0001), with two interfaces", "formula": "Al27Ga120In27H18N136O66", "method": "Quenched from the melt with the learned potential PET-MAD, and partly relaxed in r²SCAN with the channel's inner planes held. The barriers use this stack's line-up, HSE06 edges for the channel, and dielectric-dependent PBE0 edges for the vibrating glass. The channel is two mirrored halves, whose backs are capped with hydrogen and face each other across a gap.", "check_against_measurements": {"summary": "Barriers for holes were compared with 18 photoemission values from three groups, mostly of simple oxides on GaN. A change of insulator within one group's values was 0.63 eV off, against 1.03 eV for predicting no change, but among the metal oxides alone it was hardly better than predicting no change. Barriers for electrons failed the same check (1.6 eV off, no better than no change), and oxynitrides, the interface's own dipole and the other properties are unchecked.", "properties": {"barrier for holes": {"bar": "missed, with an error in a change of 0.63 eV, where 0.5 was allowed and predicting no change gives 1.03", "least_change_taken_as_resolved": "0.65 eV"}}, "failed": {"barrier for electrons": "an error in a change of 1.63 eV, against a bar of 0.50 and 1.60 for predicting no change"}}, "known_limit": "Against 12 measured cases on GaN and SiC, ten of this method's conduction edges were within about 0.8 eV, as often high as low. MgO's was about 3 eV too low, and that of an oxide of Al and Ti 1.5 eV too high. So a change in the barrier for electrons between insulators was no better than predicting none.", "caveats": ["By our own rule, a cell is partly crystallised if its cations' strongest Bragg peak is over half a perfect crystal's. Glassy ones have 0.15 to 0.4 of it, and some lie between.", "The hybrid's gaps of these glasses can miss those of real films by about 2 eV either way. Silica's is 9.9 eV against a measured 8.9 (Afanas'ev and Stesmans, 2000), and MgO's barriers on GaN are 2.3 eV for holes and 0.1 for electrons, against a measured 1.2 and 2.8 (Supardan and colleagues, 2019)."], "against_photoemission": "This very pair wasn't compared. In the check's Al₂O₃ on GaN, the insulator's conduction edge over the channel's valence edge is 0.13 eV above the median of 3 series of measurements (whose values span 0.8 eV), and the barrier for holes is within 0.1 eV of the median of 2 series of measurements (whose values span 0.8 eV). In the check's Al₀.₆₄Ti₀.₃₆O₁.₆₈ on GaN, the insulator's conduction edge over the channel's valence edge is 1.55 eV above one group's measured value, and the barrier for holes is 0.66 eV above one group's measured value. Nitrogen moves the valence edge, and this design may miss by another amount.", "quench_ps": 13.8, "partly_crystallised": false, "strongest_bragg_peak_of_the_cations": 0.185, "barriers_ev": {"electrons": -0.385, "holes": 0.304}, "r2scan_gap_at_one_k_point_ev": 1.225, "largest_force_left_ev_angstrom": 0.05, "structure_from_learned_potential": {"lattice_angstrom": [[9.567, 5.524, 0.0], [-9.567, 5.524, 0.0], [0.0, 0.0, 47.089]], "sites_fractional": [["Ga", 0.0019, 0.5042, 0.5948], ["Ga", 0.1652, 0.8377, 0.5951], ["Ga", 0.997, 0.0043, 0.5984], ["Ga", 0.17, 0.3356, 0.5961], ["Ga", 0.3352, 0.6711, 0.5937], ["Ga", 0.3304, 0.1682, 0.5947], ["Ga", 0.5026, 0.5059, 0.5952], ["Ga", 0.6698, 0.8428, 0.5956], ["Ga", 0.4987, 0.0049, 0.5943], ["Ga", 0.6672, 0.3377, 0.5972], ["Ga", 0.8325, 0.6719, 0.5948], ["Ga", 0.8332, 0.1699, 0.599], ["N", 0.1673, 0.6705, 0.5813], ["N", 0.3327, 0.0033, 0.5812], ["N", 0.1637, 0.1676, 0.5821], ["N", 0.3327, 0.5029, 0.5819], ["N", 0.5013, 0.8387, 0.5816], ["N", 0.5, 0.3351, 0.5827], ["N", 0.668, 0.6741, 0.5811], ["N", 0.8354, 0.0082, 0.5827], ["N", 0.6688, 0.1713, 0.5833], ["N", 0.8338, 0.504, 0.5826], ["N", 0.9993, 0.8394, 0.5824], ["N", 0.0007, 0.3345, 0.5837], ["Ga", 0.1666, 0.6673, 0.5403], ["Ga", 0.3332, 0.0002, 0.5402], ["Ga", 0.1656, 0.1661, 0.5409], ["Ga", 0.3331, 0.4998, 0.5405], ["Ga", 0.5008, 0.8341, 0.5403], ["Ga", 0.5003, 0.3334, 0.541], ["Ga", 0.6669, 0.6679, 0.5404], ["Ga", 0.8342, 0.0015, 0.5413], ["Ga", 0.6679, 0.1676, 0.5413], ["Ga", 0.8331, 0.5005, 0.5409], ["Ga", 0.9999, 0.8347, 0.541], ["Ga", 0.9998, 0.3326, 0.5414], ["N", 0.0, 0.5, 0.5271], ["N", 0.1667, 0.8333, 0.5271], ["N", 0.0, 0.0, 0.5271], ["N", 0.1667, 0.3333, 0.5271], ["N", 0.3333, 0.6667, 0.5271], ["N", 0.3333, 0.1667, 0.5271], ["N", 0.5, 0.5, 0.5271], ["N", 0.6667, 0.8333, 0.5271], ["N", 0.5, 0.0, 0.5271], ["N", 0.6667, 0.3333, 0.5271], ["N", 0.8333, 0.6667, 0.5271], ["N", 0.8333, 0.1667, 0.5271], ["Ga", 0.0, 0.5, 0.4855], ["Ga", 0.1667, 0.8333, 0.4855], ["Ga", 0.0, 0.0, 0.4855], ["Ga", 0.1667, 0.3333, 0.4855], ["Ga", 0.3333, 0.6667, 0.4855], ["Ga", 0.3333, 0.1667, 0.4855], ["Ga", 0.5, 0.5, 0.4855], ["Ga", 0.6667, 0.8333, 0.4855], ["Ga", 0.5, 0.0, 0.4855], ["Ga", 0.6667, 0.3333, 0.4855], ["Ga", 0.8333, 0.6667, 0.4855], ["Ga", 0.8333, 0.1667, 0.4855], ["N", 0.1667, 0.6667, 0.4719], ["N", 0.3333, 1.0, 0.4719], ["N", 0.1667, 0.1667, 0.4719], ["N", 0.3333, 0.5, 0.4719], ["N", 0.5, 0.8333, 0.4719], ["N", 0.5, 0.3333, 0.4719], ["N", 0.6667, 0.6667, 0.4719], ["N", 0.8333, 1.0, 0.4719], ["N", 0.6667, 0.1667, 0.4719], ["N", 0.8333, 0.5, 0.4719], ["N", 0.0, 0.8333, 0.4719], ["N", 1.0, 0.3333, 0.4719], ["Ga", 0.1667, 0.6667, 0.4304], ["Ga", 0.3333, 1.0, 0.4304], ["Ga", 0.1667, 0.1667, 0.4304], ["Ga", 0.3333, 0.5, 0.4304], ["Ga", 0.5, 0.8333, 0.4304], ["Ga", 0.5, 0.3333, 0.4304], ["Ga", 0.6667, 0.6667, 0.4304], ["Ga", 0.8333, 1.0, 0.4304], ["Ga", 0.6667, 0.1667, 0.4304], ["Ga", 0.8333, 0.5, 0.4304], ["Ga", 0.0, 0.8333, 0.4304], ["Ga", 1.0, 0.3333, 0.4304], ["N", 0.0, 0.5, 0.4168], ["N", 0.1667, 0.8333, 0.4168], ["N", 0.0, 0.0, 0.4168], ["N", 0.1667, 0.3333, 0.4168], ["N", 0.3333, 0.6667, 0.4168], ["N", 0.3333, 0.1667, 0.4168], ["N", 0.5, 0.5, 0.4168], ["N", 0.6667, 0.8333, 0.4168], ["N", 0.5, 0.0, 0.4168], ["N", 0.6667, 0.3333, 0.4168], ["N", 0.8333, 0.6667, 0.4168], ["N", 0.8333, 0.1667, 0.4168], ["Ga", 0.0, 0.5, 0.3752], ["Ga", 0.1667, 0.8333, 0.3752], ["Ga", 0.0, 0.0, 0.3752], ["Ga", 0.1667, 0.3333, 0.3752], ["Ga", 0.3333, 0.6667, 0.3752], ["Ga", 0.3333, 0.1667, 0.3752], ["Ga", 0.5, 0.5, 0.3752], ["Ga", 0.6667, 0.8333, 0.3752], ["Ga", 0.5, 0.0, 0.3752], ["Ga", 0.6667, 0.3333, 0.3752], ["Ga", 0.8333, 0.6667, 0.3752], ["Ga", 0.8333, 0.1667, 0.3752], ["N", 0.1667, 0.6667, 0.3616], ["N", 0.3333, 1.0, 0.3616], ["N", 0.1667, 0.1667, 0.3616], ["N", 0.3333, 0.5, 0.3616], ["N", 0.5, 0.8333, 0.3616], ["N", 0.5, 0.3333, 0.3616], ["N", 0.6667, 0.6667, 0.3616], ["N", 0.8333, 1.0, 0.3616], ["N", 0.6667, 0.1667, 0.3616], ["N", 0.8333, 0.5, 0.3616], ["N", 0.0, 0.8333, 0.3616], ["N", 1.0, 0.3333, 0.3616], ["H", 0.3333, 1.0, 0.34], ["H", 0.1667, 0.1667, 0.34], ["H", 0.3333, 0.5, 0.34], ["H", 0.5, 0.8333, 0.34], ["H", 0.6667, 0.6667, 0.34], ["H", 0.6667, 0.1667, 0.34], ["H", 0.8333, 0.5, 0.34], ["H", 0.0, 0.8333, 0.34], ["H", 1.0, 0.3333, 0.34], ["Ga", 0.995, 0.4903, 0.0005], ["Ga", 0.1619, 0.824, 0.0002], ["Ga", 0.9921, 0.9891, 0.0029], ["Ga", 0.1683, 0.327, 0.0049], ["Ga", 0.3355, 0.6573, 0.9946], ["Ga", 0.3249, 0.1551, 0.0024], ["Ga", 0.4945, 0.4853, 0.9991], ["Ga", 0.6602, 0.828, 0.9999], ["Ga", 0.4989, 0.9998, 0.9997], ["Ga", 0.6643, 0.3274, 0.9982], ["Ga", 0.8312, 0.6602, 0.9983], ["Ga", 0.8372, 0.1601, 0.9996], ["N", 0.1683, 0.6579, 0.011], ["N", 0.3285, 0.9893, 0.0141], ["N", 0.1589, 0.1544, 0.0164], ["N", 0.3373, 0.5001, 0.0136], ["N", 0.4926, 0.8272, 0.0119], ["N", 0.4967, 0.3217, 0.0141], ["N", 0.6626, 0.6591, 0.0113], ["N", 0.8269, 0.9911, 0.0148], ["N", 0.6698, 0.1637, 0.0127], ["N", 0.8296, 0.4944, 0.0134], ["N", 0.9951, 0.823, 0.0144], ["N", 0.9994, 0.3291, 0.0146], ["Ga", 0.168, 0.6654, 0.054], ["Ga", 0.3329, 0.9984, 0.0553], ["Ga", 0.1658, 0.1646, 0.0567], ["Ga", 0.3354, 0.5023, 0.055], ["Ga", 0.4983, 0.8321, 0.0541], ["Ga", 0.5004, 0.3322, 0.0551], ["Ga", 0.6667, 0.6658, 0.0541], ["Ga", 0.8324, 0.9993, 0.0556], ["Ga", 0.6673, 0.1668, 0.0544], ["Ga", 0.8324, 0.4993, 0.0547], ["Ga", 0.9993, 0.8315, 0.0554], ["Ga", 0.9991, 0.3328, 0.0557], ["N", 0.0, 0.5, 0.0687], ["N", 0.1667, 0.8333, 0.0687], ["N", 0.0, 0.0, 0.0687], ["N", 0.1667, 0.3333, 0.0687], ["N", 0.3333, 0.6667, 0.0687], ["N", 0.3333, 0.1667, 0.0687], ["N", 0.5, 0.5, 0.0687], ["N", 0.6667, 0.8333, 0.0687], ["N", 0.5, 0.0, 0.0687], ["N", 0.6667, 0.3333, 0.0687], ["N", 0.8333, 0.6667, 0.0687], ["N", 0.8333, 0.1667, 0.0687], ["Ga", 0.0, 0.5, 0.1103], ["Ga", 0.1667, 0.8333, 0.1103], ["Ga", 0.0, 0.0, 0.1103], ["Ga", 0.1667, 0.3333, 0.1103], ["Ga", 0.3333, 0.6667, 0.1103], ["Ga", 0.3333, 0.1667, 0.1103], ["Ga", 0.5, 0.5, 0.1103], ["Ga", 0.6667, 0.8333, 0.1103], ["Ga", 0.5, 0.0, 0.1103], ["Ga", 0.6667, 0.3333, 0.1103], ["Ga", 0.8333, 0.6667, 0.1103], ["Ga", 0.8333, 0.1667, 0.1103], ["N", 0.1667, 0.6667, 0.1239], ["N", 0.3333, 1.0, 0.1239], ["N", 0.1667, 0.1667, 0.1239], ["N", 0.3333, 0.5, 0.1239], ["N", 0.5, 0.8333, 0.1239], ["N", 0.5, 0.3333, 0.1239], ["N", 0.6667, 0.6667, 0.1239], ["N", 0.8333, 1.0, 0.1239], ["N", 0.6667, 0.1667, 0.1239], ["N", 0.8333, 0.5, 0.1239], ["N", 0.0, 0.8333, 0.1239], ["N", 1.0, 0.3333, 0.1239], ["Ga", 0.1667, 0.6667, 0.1655], ["Ga", 0.3333, 1.0, 0.1655], ["Ga", 0.1667, 0.1667, 0.1655], ["Ga", 0.3333, 0.5, 0.1655], ["Ga", 0.5, 0.8333, 0.1655], ["Ga", 0.5, 0.3333, 0.1655], ["Ga", 0.6667, 0.6667, 0.1655], ["Ga", 0.8333, 1.0, 0.1655], ["Ga", 0.6667, 0.1667, 0.1655], ["Ga", 0.8333, 0.5, 0.1655], ["Ga", 0.0, 0.8333, 0.1655], ["Ga", 1.0, 0.3333, 0.1655], ["N", 0.0, 0.5, 0.1791], ["N", 0.1667, 0.8333, 0.1791], ["N", 0.0, 0.0, 0.1791], ["N", 0.1667, 0.3333, 0.1791], ["N", 0.3333, 0.6667, 0.1791], ["N", 0.3333, 0.1667, 0.1791], ["N", 0.5, 0.5, 0.1791], ["N", 0.6667, 0.8333, 0.1791], ["N", 0.5, 0.0, 0.1791], ["N", 0.6667, 0.3333, 0.1791], ["N", 0.8333, 0.6667, 0.1791], ["N", 0.8333, 0.1667, 0.1791], ["Ga", 0.0, 0.5, 0.2206], ["Ga", 0.1667, 0.8333, 0.2206], ["Ga", 0.0, 0.0, 0.2206], ["Ga", 0.1667, 0.3333, 0.2206], ["Ga", 0.3333, 0.6667, 0.2206], ["Ga", 0.3333, 0.1667, 0.2206], ["Ga", 0.5, 0.5, 0.2206], ["Ga", 0.6667, 0.8333, 0.2206], ["Ga", 0.5, 0.0, 0.2206], ["Ga", 0.6667, 0.3333, 0.2206], ["Ga", 0.8333, 0.6667, 0.2206], ["Ga", 0.8333, 0.1667, 0.2206], ["N", 0.1667, 0.6667, 0.2342], ["N", 0.3333, 1.0, 0.2342], ["N", 0.1667, 0.1667, 0.2342], ["N", 0.3333, 0.5, 0.2342], ["N", 0.5, 0.8333, 0.2342], ["N", 0.5, 0.3333, 0.2342], ["N", 0.6667, 0.6667, 0.2342], ["N", 0.8333, 1.0, 0.2342], ["N", 0.6667, 0.1667, 0.2342], ["N", 0.8333, 0.5, 0.2342], ["N", 0.0, 0.8333, 0.2342], ["N", 1.0, 0.3333, 0.2342], ["H", 0.3333, 1.0, 0.2559], ["H", 0.1667, 0.1667, 0.2559], ["H", 0.3333, 0.5, 0.2559], ["H", 0.5, 0.8333, 0.2559], ["H", 0.6667, 0.6667, 0.2559], ["H", 0.6667, 0.1667, 0.2559], ["H", 0.8333, 0.5, 0.2559], ["H", 0.0, 0.8333, 0.2559], ["H", 1.0, 0.3333, 0.2559], ["O", 0.2339, 0.783, 0.7907], ["O", 0.7758, 0.444, 0.6905], ["O", 0.4904, 0.7734, 0.8981], ["O", 0.311, 0.0146, 0.6847], ["In", 0.7387, 0.9871, 0.7597], ["N", 0.17, 0.8333, 0.6355], ["Al", 0.498, 0.5544, 0.8305], ["O", 0.1454, 0.0017, 0.866], ["O", 0.1985, 0.3166, 0.9678], ["O", 0.0187, 0.3577, 0.8673], ["O", 0.4818, 0.4328, 0.9613], ["In", 0.0989, 0.8055, 0.885], ["O", 0.6857, 0.3457, 0.6361], ["O", 0.2899, 0.5864, 0.7788], ["O", 0.7266, 0.3527, 0.8489], ["O", 0.195, 0.1704, 0.8145], ["O", 0.4638, 0.3909, 0.8466], ["O", 0.4866, 0.0044, 0.9016], ["In", 0.6179, 0.4394, 0.6663], ["In", 0.8356, 0.339, 0.7872], ["O", 0.4559, 0.3244, 0.7438], ["Al", 0.3597, 0.4485, 0.6548], ["O", 0.1951, 0.2511, 0.8753], ["O", 0.1394, 0.1726, 0.6883], ["O", 0.336, 0.6927, 0.6339], ["N", 0.0213, 0.7999, 0.8175], ["O", 0.0325, 0.3407, 0.9211], ["N", 0.5679, 0.8408, 0.7885], ["O", 0.5799, 0.6223, 0.915], ["In", 0.6573, 0.5045, 0.9347], ["Al", 0.4953, 0.8458, 0.6476], ["O", 0.5109, 0.5477, 0.7936], ["Al", 0.9931, 0.6427, 0.9458], ["O", 0.3545, 0.8335, 0.7402], ["In", 0.4505, 0.9444, 0.7774], ["Al", 0.6632, 0.6934, 0.6463], ["O", 0.2966, 0.4068, 0.9204], ["Al", 0.1427, 0.7174, 0.8227], ["O", 0.6599, 0.6458, 0.6819], ["O", 0.6776, 0.3343, 0.9584], ["Al", 0.624, 0.8755, 0.8268], ["Al", 0.3274, 0.9982, 0.6492], ["O", 0.2699, 0.4464, 0.8322], ["O", 0.537, 0.6673, 0.7395], ["Al", 0.3681, 0.7068, 0.8681], ["O", 0.286, 0.1279, 0.9643], ["In", 0.9618, 0.0727, 0.8139], ["N", 0.8813, 0.1647, 0.9602], ["Al", 0.8769, 0.3127, 0.9408], ["O", 0.8355, 0.1797, 0.6392], ["In", 0.5387, 0.1788, 0.928], ["O", 0.838, 0.6421, 0.958], ["Al", 0.8606, 0.7695, 0.8392], ["O", 0.665, 0.8614, 0.961], ["In", 0.8595, 0.3609, 0.66], ["O", 0.8174, 0.6901, 0.6341], ["In", 0.2902, 0.1731, 0.7692], ["In", 0.2022, 0.8701, 0.7136], ["O", 0.121, 0.1346, 0.9265], ["O", 0.1179, 0.8104, 0.9612], ["O", 0.408, 0.3411, 0.6756], ["In", 0.5882, 0.1823, 0.8213], ["N", 0.5173, 0.5304, 0.6341], ["Al", 0.0625, 0.2372, 0.9445], ["O", 0.4965, 0.7068, 0.8437], ["Al", 0.1502, 0.5113, 0.6958], ["O", 0.5101, 0.8621, 0.6833], ["In", 0.0266, 0.0503, 0.7242], ["Al", 0.2181, 0.12, 0.8959], ["O", 0.0492, 0.5406, 0.8264], ["O", 0.9652, 0.9576, 0.9628], ["O", 0.4719, 0.9863, 0.6341], ["In", 0.7162, 0.779, 0.888], ["In", 0.4957, 0.8681, 0.9369], ["O", 0.687, 0.6106, 0.8406], ["Al", 0.64, 0.4458, 0.8584], ["N", 0.8094, 0.9659, 0.7139], ["O", 0.3934, 0.2335, 0.9142], ["N", 0.8002, 0.9008, 0.8366], ["O", 0.0261, 0.5196, 0.6341], ["Al", 0.1968, 0.6648, 0.7597], ["O", 0.0009, 0.2793, 0.807], ["Al", 0.0937, 0.4149, 0.8334], ["In", 0.2239, 0.9994, 0.8268], ["In", 0.9871, 0.7972, 0.7713], ["O", 0.3026, 0.1335, 0.634], ["O", 0.4163, 0.1141, 0.8501], ["N", 0.6589, 0.851, 0.6364], ["In", 0.6183, 0.4781, 0.7674], ["O", 0.7008, 0.4717, 0.8936], ["In", 0.3141, 0.3332, 0.7133], ["Al", 0.471, 0.661, 0.7748], ["O", 0.1923, 0.9587, 0.9153], ["Al", 0.3999, 0.5888, 0.9187], ["O", 0.9729, 0.4821, 0.9605], ["O", 0.2092, 0.3266, 0.6351], ["Al", 0.133, 0.985, 0.9476], ["N", 0.1677, 0.2442, 0.747], ["O", 0.8907, 0.7612, 0.8759], ["O", 0.4964, 0.0208, 0.9606], ["Al", 0.3248, 0.295, 0.9439], ["O", 0.3008, 0.5046, 0.684], ["N", 0.9996, 0.0174, 0.6395], ["In", 0.8233, 0.0133, 0.6648], ["O", 0.7895, 0.9695, 0.91], ["O", 0.3678, 0.6646, 0.9533], ["O", 0.1702, 0.6715, 0.6832], ["Al", 0.8273, 0.984, 0.9473], ["Al", 0.1728, 0.6763, 0.6465], ["O", 0.2726, 0.5593, 0.8881], ["O", 0.0797, 0.7114, 0.7408], ["O", 0.1529, 0.98, 0.7477], ["Al", 0.1568, 0.3774, 0.8931], ["In", 0.9023, 0.5168, 0.7267], ["O", 0.383, 0.0817, 0.7935], ["In", 0.8746, 0.4265, 0.8832], ["O", 0.0045, 0.6176, 0.909], ["N", 0.7533, 0.2513, 0.9109], ["N", 0.8037, 0.6314, 0.7483], ["In", 0.0002, 0.8366, 0.6561], ["O", 0.9799, 0.3801, 0.6952], ["O", 0.987, 0.8419, 0.6993], ["N", 0.9961, 0.4719, 0.7622], ["O", 0.6655, 0.3698, 0.7963], ["N", 0.5946, 0.0048, 0.8472], ["Al", 0.4294, 0.9771, 0.8656], ["Al", 0.1714, 0.1629, 0.6522], ["In", 0.7158, 0.084, 0.885], ["In", 0.7573, 0.7471, 0.7184], ["O", 0.9171, 0.9722, 0.7733], ["N", 0.682, 0.1274, 0.7801], ["In", 0.4208, 0.7193, 0.713], ["Al", 0.2789, 0.2987, 0.8428], ["O", 0.22, 0.5644, 0.7294], ["In", 0.1273, 0.3861, 0.7655], ["N", 0.2687, 0.8011, 0.8563]]}, "structure_after_r2scan": {"lattice_angstrom": [[9.567, 5.524, 0.0], [-9.567, 5.524, 0.0], [0.0, 0.0, 47.089]], "sites_fractional": [["Ga", 0.0027, 0.5023, 0.5945], ["Ga", 0.167, 0.8352, 0.5952], ["Ga", 0.9995, 0.0026, 0.5988], ["Ga", 0.172, 0.3341, 0.597], ["Ga", 0.3362, 0.6695, 0.5938], ["Ga", 0.3324, 0.1667, 0.5952], ["Ga", 0.5038, 0.5044, 0.5953], ["Ga", 0.6715, 0.8411, 0.5953], ["Ga", 0.5003, 0.0037, 0.5941], ["Ga", 0.6695, 0.336, 0.5973], ["Ga", 0.8332, 0.6698, 0.5946], ["Ga", 0.8345, 0.1683, 0.5982], ["N", 0.169, 0.669, 0.5812], ["N", 0.3339, 0.002, 0.5813], ["N", 0.1659, 0.1668, 0.5826], ["N", 0.3335, 0.5012, 0.5822], ["N", 0.5024, 0.8372, 0.5815], ["N", 0.5016, 0.3336, 0.5829], ["N", 0.6691, 0.6725, 0.581], ["N", 0.8381, 0.0065, 0.5827], ["N", 0.6699, 0.1698, 0.583], ["N", 0.8349, 0.5026, 0.5824], ["N", 0.001, 0.8378, 0.5825], ["N", 0.0033, 0.3333, 0.5836], ["Ga", 0.1669, 0.6672, 0.5402], ["Ga", 0.3332, 0.0002, 0.5403], ["Ga", 0.1658, 0.1662, 0.5412], ["Ga", 0.3329, 0.4995, 0.5407], ["Ga", 0.5007, 0.8339, 0.5403], ["Ga", 0.5005, 0.3331, 0.5412], ["Ga", 0.667, 0.6677, 0.5403], ["Ga", 0.8347, 0.0013, 0.5413], ["Ga", 0.6679, 0.1676, 0.5412], ["Ga", 0.8331, 0.5003, 0.5408], ["Ga", 0.0001, 0.8347, 0.5411], ["Ga", 0.0005, 0.3325, 0.5415], ["N", 0.0, 0.5, 0.5271], ["N", 0.1667, 0.8333, 0.5271], ["N", 0.0, 0.0, 0.5271], ["N", 0.1667, 0.3333, 0.5271], ["N", 0.3333, 0.6667, 0.5271], ["N", 0.3333, 0.1667, 0.5271], ["N", 0.5, 0.5, 0.5271], ["N", 0.6667, 0.8333, 0.5271], ["N", 0.5, 0.0, 0.5271], ["N", 0.6667, 0.3333, 0.5271], ["N", 0.8333, 0.6667, 0.5271], ["N", 0.8333, 0.1667, 0.5271], ["Ga", 0.0, 0.5, 0.4855], ["Ga", 0.1667, 0.8333, 0.4855], ["Ga", 0.0, 0.0, 0.4855], ["Ga", 0.1667, 0.3333, 0.4855], ["Ga", 0.3333, 0.6667, 0.4855], ["Ga", 0.3333, 0.1667, 0.4855], ["Ga", 0.5, 0.5, 0.4855], ["Ga", 0.6667, 0.8333, 0.4855], ["Ga", 0.5, 0.0, 0.4855], ["Ga", 0.6667, 0.3333, 0.4855], ["Ga", 0.8333, 0.6667, 0.4855], ["Ga", 0.8333, 0.1667, 0.4855], ["N", 0.1667, 0.6667, 0.4719], ["N", 0.3333, 1.0, 0.4719], ["N", 0.1667, 0.1667, 0.4719], ["N", 0.3333, 0.5, 0.4719], ["N", 0.5, 0.8333, 0.4719], ["N", 0.5, 0.3333, 0.4719], ["N", 0.6667, 0.6667, 0.4719], ["N", 0.8333, 1.0, 0.4719], ["N", 0.6667, 0.1667, 0.4719], ["N", 0.8333, 0.5, 0.4719], ["N", 0.0, 0.8333, 0.4719], ["N", 1.0, 0.3333, 0.4719], ["Ga", 0.1667, 0.6667, 0.4304], ["Ga", 0.3333, 1.0, 0.4304], ["Ga", 0.1667, 0.1667, 0.4304], ["Ga", 0.3333, 0.5, 0.4304], ["Ga", 0.5, 0.8333, 0.4304], ["Ga", 0.5, 0.3333, 0.4304], ["Ga", 0.6667, 0.6667, 0.4304], ["Ga", 0.8333, 1.0, 0.4304], ["Ga", 0.6667, 0.1667, 0.4304], ["Ga", 0.8333, 0.5, 0.4304], ["Ga", 0.0, 0.8333, 0.4304], ["Ga", 1.0, 0.3333, 0.4304], ["N", 0.0, 0.5, 0.4168], ["N", 0.1667, 0.8333, 0.4168], ["N", 0.0, 0.0, 0.4168], ["N", 0.1667, 0.3333, 0.4168], ["N", 0.3333, 0.6667, 0.4168], ["N", 0.3333, 0.1667, 0.4168], ["N", 0.5, 0.5, 0.4168], ["N", 0.6667, 0.8333, 0.4168], ["N", 0.5, 0.0, 0.4168], ["N", 0.6667, 0.3333, 0.4168], ["N", 0.8333, 0.6667, 0.4168], ["N", 0.8333, 0.1667, 0.4168], ["Ga", 0.0, 0.5, 0.3752], ["Ga", 0.1667, 0.8333, 0.3752], ["Ga", 0.0, 0.0, 0.3752], ["Ga", 0.1667, 0.3333, 0.3752], ["Ga", 0.3333, 0.6667, 0.3752], ["Ga", 0.3333, 0.1667, 0.3752], ["Ga", 0.5, 0.5, 0.3752], ["Ga", 0.6667, 0.8333, 0.3752], ["Ga", 0.5, 0.0, 0.3752], ["Ga", 0.6667, 0.3333, 0.3752], ["Ga", 0.8333, 0.6667, 0.3752], ["Ga", 0.8333, 0.1667, 0.3752], ["N", 0.1667, 0.6667, 0.3616], ["N", 0.3333, 1.0, 0.3616], ["N", 0.1667, 0.1667, 0.3616], ["N", 0.3333, 0.5, 0.3616], ["N", 0.5, 0.8333, 0.3616], ["N", 0.5, 0.3333, 0.3616], ["N", 0.6667, 0.6667, 0.3616], ["N", 0.8333, 1.0, 0.3616], ["N", 0.6667, 0.1667, 0.3616], ["N", 0.8333, 0.5, 0.3616], ["N", 0.0, 0.8333, 0.3616], ["N", 1.0, 0.3333, 0.3616], ["H", 0.3333, 1.0, 0.34], ["H", 0.1667, 0.1667, 0.34], ["H", 0.3333, 0.5, 0.34], ["H", 0.5, 0.8333, 0.34], ["H", 0.6667, 0.6667, 0.34], ["H", 0.6667, 0.1667, 0.34], ["H", 0.8333, 0.5, 0.34], ["H", 0.0, 0.8333, 0.34], ["H", 1.0, 0.3333, 0.34], ["Ga", 0.996, 0.4953, 0.0001], ["Ga", 0.1633, 0.8295, 0.9999], ["Ga", 0.9939, 0.9937, 0.0025], ["Ga", 0.1687, 0.3313, 0.0051], ["Ga", 0.3368, 0.6634, 0.9948], ["Ga", 0.3268, 0.1605, 0.0023], ["Ga", 0.4947, 0.4899, 0.0002], ["Ga", 0.6624, 0.8332, 0.0], ["Ga", 0.5004, 0.0047, 0.9995], ["Ga", 0.665, 0.3312, 0.9985], ["Ga", 0.8326, 0.6646, 0.9988], ["Ga", 0.8387, 0.1656, 0.9991], ["N", 0.1687, 0.6629, 0.011], ["N", 0.3299, 0.994, 0.0139], ["N", 0.1602, 0.1586, 0.0163], ["N", 0.3373, 0.5046, 0.0139], ["N", 0.4947, 0.8321, 0.0121], ["N", 0.498, 0.3258, 0.0144], ["N", 0.6639, 0.6637, 0.0116], ["N", 0.8294, 0.9967, 0.0146], ["N", 0.6711, 0.1678, 0.0127], ["N", 0.8307, 0.4982, 0.0135], ["N", 0.9966, 0.8279, 0.0143], ["N", 0.0002, 0.3339, 0.0145], ["Ga", 0.168, 0.6661, 0.0539], ["Ga", 0.333, 0.9989, 0.0552], ["Ga", 0.1658, 0.165, 0.0566], ["Ga", 0.3353, 0.5028, 0.0551], ["Ga", 0.4984, 0.8328, 0.0541], ["Ga", 0.5005, 0.3324, 0.0553], ["Ga", 0.6669, 0.6665, 0.0543], ["Ga", 0.8328, 0.0001, 0.0555], ["Ga", 0.6675, 0.1673, 0.0544], ["Ga", 0.8325, 0.4996, 0.0548], ["Ga", 0.9994, 0.8322, 0.0554], ["Ga", 0.9989, 0.3333, 0.0556], ["N", 0.0, 0.5, 0.0687], ["N", 0.1667, 0.8333, 0.0687], ["N", 0.0, 0.0, 0.0687], ["N", 0.1667, 0.3333, 0.0687], ["N", 0.3333, 0.6667, 0.0687], ["N", 0.3333, 0.1667, 0.0687], ["N", 0.5, 0.5, 0.0687], ["N", 0.6667, 0.8333, 0.0687], ["N", 0.5, 0.0, 0.0687], ["N", 0.6667, 0.3333, 0.0687], ["N", 0.8333, 0.6667, 0.0687], ["N", 0.8333, 0.1667, 0.0687], ["Ga", 0.0, 0.5, 0.1103], ["Ga", 0.1667, 0.8333, 0.1103], ["Ga", 0.0, 0.0, 0.1103], ["Ga", 0.1667, 0.3333, 0.1103], ["Ga", 0.3333, 0.6667, 0.1103], ["Ga", 0.3333, 0.1667, 0.1103], ["Ga", 0.5, 0.5, 0.1103], ["Ga", 0.6667, 0.8333, 0.1103], ["Ga", 0.5, 0.0, 0.1103], ["Ga", 0.6667, 0.3333, 0.1103], ["Ga", 0.8333, 0.6667, 0.1103], ["Ga", 0.8333, 0.1667, 0.1103], ["N", 0.1667, 0.6667, 0.1239], ["N", 0.3333, 1.0, 0.1239], ["N", 0.1667, 0.1667, 0.1239], ["N", 0.3333, 0.5, 0.1239], ["N", 0.5, 0.8333, 0.1239], ["N", 0.5, 0.3333, 0.1239], ["N", 0.6667, 0.6667, 0.1239], ["N", 0.8333, 1.0, 0.1239], ["N", 0.6667, 0.1667, 0.1239], ["N", 0.8333, 0.5, 0.1239], ["N", 0.0, 0.8333, 0.1239], ["N", 1.0, 0.3333, 0.1239], ["Ga", 0.1667, 0.6667, 0.1655], ["Ga", 0.3333, 1.0, 0.1655], ["Ga", 0.1667, 0.1667, 0.1655], ["Ga", 0.3333, 0.5, 0.1655], ["Ga", 0.5, 0.8333, 0.1655], ["Ga", 0.5, 0.3333, 0.1655], ["Ga", 0.6667, 0.6667, 0.1655], ["Ga", 0.8333, 1.0, 0.1655], ["Ga", 0.6667, 0.1667, 0.1655], ["Ga", 0.8333, 0.5, 0.1655], ["Ga", 0.0, 0.8333, 0.1655], ["Ga", 1.0, 0.3333, 0.1655], ["N", 0.0, 0.5, 0.1791], ["N", 0.1667, 0.8333, 0.1791], ["N", 0.0, 0.0, 0.1791], ["N", 0.1667, 0.3333, 0.1791], ["N", 0.3333, 0.6667, 0.1791], ["N", 0.3333, 0.1667, 0.1791], ["N", 0.5, 0.5, 0.1791], ["N", 0.6667, 0.8333, 0.1791], ["N", 0.5, 0.0, 0.1791], ["N", 0.6667, 0.3333, 0.1791], ["N", 0.8333, 0.6667, 0.1791], ["N", 0.8333, 0.1667, 0.1791], ["Ga", 0.0, 0.5, 0.2206], ["Ga", 0.1667, 0.8333, 0.2206], ["Ga", 0.0, 0.0, 0.2206], ["Ga", 0.1667, 0.3333, 0.2206], ["Ga", 0.3333, 0.6667, 0.2206], ["Ga", 0.3333, 0.1667, 0.2206], ["Ga", 0.5, 0.5, 0.2206], ["Ga", 0.6667, 0.8333, 0.2206], ["Ga", 0.5, 0.0, 0.2206], ["Ga", 0.6667, 0.3333, 0.2206], ["Ga", 0.8333, 0.6667, 0.2206], ["Ga", 0.8333, 0.1667, 0.2206], ["N", 0.1667, 0.6667, 0.2342], ["N", 0.3333, 1.0, 0.2342], ["N", 0.1667, 0.1667, 0.2342], ["N", 0.3333, 0.5, 0.2342], ["N", 0.5, 0.8333, 0.2342], ["N", 0.5, 0.3333, 0.2342], ["N", 0.6667, 0.6667, 0.2342], ["N", 0.8333, 1.0, 0.2342], ["N", 0.6667, 0.1667, 0.2342], ["N", 0.8333, 0.5, 0.2342], ["N", 0.0, 0.8333, 0.2342], ["N", 1.0, 0.3333, 0.2342], ["H", 0.3333, 1.0, 0.2559], ["H", 0.1667, 0.1667, 0.2559], ["H", 0.3333, 0.5, 0.2559], ["H", 0.5, 0.8333, 0.2559], ["H", 0.6667, 0.6667, 0.2559], ["H", 0.6667, 0.1667, 0.2559], ["H", 0.8333, 0.5, 0.2559], ["H", 0.0, 0.8333, 0.2559], ["H", 1.0, 0.3333, 0.2559], ["O", 0.2468, 0.8078, 0.7924], ["O", 0.7924, 0.4508, 0.6898], ["O", 0.4883, 0.7784, 0.8988], ["O", 0.3148, 0.0055, 0.6847], ["In", 0.7128, 0.9607, 0.7523], ["N", 0.1734, 0.8286, 0.6355], ["Al", 0.489, 0.5801, 0.8319], ["O", 0.145, 0.0196, 0.8664], ["O", 0.1972, 0.3232, 0.968], ["O", 0.0143, 0.3633, 0.8662], ["O", 0.4792, 0.4392, 0.9626], ["In", 0.1033, 0.8245, 0.885], ["O", 0.6927, 0.3428, 0.6361], ["O", 0.2915, 0.6048, 0.7791], ["O", 0.7333, 0.4032, 0.8481], ["O", 0.2015, 0.1935, 0.8144], ["O", 0.4693, 0.418, 0.8466], ["O", 0.5025, 0.0191, 0.9014], ["In", 0.629, 0.4405, 0.6657], ["In", 0.7776, 0.2922, 0.7648], ["O", 0.4625, 0.3492, 0.7459], ["Al", 0.3659, 0.4471, 0.656], ["O", 0.2019, 0.2703, 0.8752], ["O", 0.1566, 0.1633, 0.6901], ["O", 0.3383, 0.6901, 0.6342], ["N", 0.0253, 0.8242, 0.8188], ["O", 0.0317, 0.3505, 0.9202], ["N", 0.5707, 0.8667, 0.7901], ["O", 0.5736, 0.6302, 0.9187], ["In", 0.655, 0.5124, 0.9367], ["Al", 0.4989, 0.8441, 0.6473], ["O", 0.5208, 0.5766, 0.7952], ["Al", 0.9949, 0.6537, 0.9455], ["O", 0.3532, 0.8441, 0.7398], ["In", 0.4565, 0.9712, 0.7765], ["Al", 0.6651, 0.6917, 0.6463], ["O", 0.2928, 0.4174, 0.9208], ["Al", 0.1512, 0.7436, 0.8237], ["O", 0.6623, 0.6435, 0.6819], ["O", 0.677, 0.3406, 0.9588], ["Al", 0.6298, 0.9042, 0.827], ["Al", 0.3297, 0.9935, 0.6492], ["O", 0.2768, 0.4717, 0.8332], ["O", 0.553, 0.7168, 0.7412], ["Al", 0.3633, 0.7234, 0.8693], ["O", 0.2884, 0.1382, 0.9643], ["In", 0.9632, 0.0979, 0.8107], ["N", 0.8833, 0.1758, 0.9594], ["Al", 0.8781, 0.3247, 0.9398], ["O", 0.8359, 0.1752, 0.6379], ["In", 0.5413, 0.1887, 0.9276], ["O", 0.84, 0.6505, 0.9588], ["Al", 0.8695, 0.8088, 0.8413], ["O", 0.6716, 0.8728, 0.9614], ["In", 0.8683, 0.3566, 0.6602], ["O", 0.8178, 0.6868, 0.6339], ["In", 0.2947, 0.196, 0.7705], ["In", 0.2005, 0.8881, 0.7163], ["O", 0.1238, 0.1459, 0.9261], ["O", 0.1206, 0.8208, 0.9609], ["O", 0.4206, 0.3447, 0.6767], ["In", 0.594, 0.2242, 0.8252], ["N", 0.5203, 0.5281, 0.6342], ["Al", 0.066, 0.2507, 0.9436], ["O", 0.4939, 0.7365, 0.8442], ["Al", 0.147, 0.4977, 0.6964], ["O", 0.5168, 0.86, 0.6829], ["In", 0.0268, 0.0861, 0.727], ["Al", 0.2248, 0.138, 0.8956], ["O", 0.0639, 0.5706, 0.8307], ["O", 0.9694, 0.9676, 0.9623], ["O", 0.4739, 0.9831, 0.6339], ["In", 0.7071, 0.7775, 0.8905], ["In", 0.5082, 0.8817, 0.9367], ["O", 0.6824, 0.6513, 0.8462], ["Al", 0.6422, 0.4835, 0.8614], ["N", 0.8243, 0.9707, 0.7095], ["O", 0.3992, 0.2507, 0.9145], ["N", 0.8101, 0.9377, 0.8358], ["O", 0.0273, 0.5167, 0.6334], ["Al", 0.2171, 0.6976, 0.7605], ["O", 0.0135, 0.3041, 0.8054], ["Al", 0.0936, 0.4331, 0.8327], ["In", 0.2304, 0.0234, 0.8279], ["In", 0.9866, 0.8203, 0.7731], ["O", 0.3065, 0.1303, 0.6344], ["O", 0.42, 0.1419, 0.8533], ["N", 0.6622, 0.8494, 0.6359], ["In", 0.6261, 0.5002, 0.7698], ["O", 0.7069, 0.5007, 0.8956], ["In", 0.3226, 0.3397, 0.7137], ["Al", 0.4755, 0.6872, 0.7764], ["O", 0.2047, 0.9769, 0.9151], ["Al", 0.3941, 0.5994, 0.9198], ["O", 0.9743, 0.4923, 0.9601], ["O", 0.2144, 0.3236, 0.6363], ["Al", 0.138, 0.9966, 0.9471], ["N", 0.1759, 0.2713, 0.7479], ["O", 0.8966, 0.7914, 0.8778], ["O", 0.5014, 0.0301, 0.9606], ["Al", 0.3258, 0.3063, 0.9441], ["O", 0.3097, 0.5051, 0.6862], ["N", 0.0051, 0.0128, 0.6402], ["In", 0.8297, 0.0146, 0.6633], ["O", 0.7847, 0.9776, 0.9099], ["O", 0.3688, 0.6776, 0.954], ["O", 0.1601, 0.6529, 0.6832], ["Al", 0.8321, 0.9952, 0.9468], ["Al", 0.1732, 0.6696, 0.6468], ["O", 0.2658, 0.5736, 0.8889], ["O", 0.0868, 0.7325, 0.7464], ["O", 0.1523, 0.0019, 0.7479], ["Al", 0.1556, 0.3905, 0.8923], ["In", 0.9154, 0.569, 0.7243], ["O", 0.3887, 0.1052, 0.7954], ["In", 0.879, 0.4495, 0.8819], ["O", 0.0078, 0.6345, 0.9086], ["N", 0.7579, 0.2727, 0.9093], ["N", 0.8052, 0.6561, 0.75], ["In", 0.0023, 0.8279, 0.656], ["O", 0.9973, 0.3442, 0.6899], ["O", 0.9799, 0.7853, 0.6988], ["N", 0.9625, 0.4597, 0.7562], ["O", 0.6607, 0.3556, 0.7905], ["N", 0.608, 0.0459, 0.8453], ["Al", 0.4405, 0.0039, 0.866], ["Al", 0.1766, 0.1589, 0.6533], ["In", 0.7373, 0.1089, 0.8833], ["In", 0.7703, 0.7585, 0.716], ["O", 0.9114, 0.9899, 0.7707], ["N", 0.6376, 0.1014, 0.7521], ["In", 0.4106, 0.7235, 0.7124], ["Al", 0.2838, 0.3206, 0.8426], ["O", 0.2135, 0.5722, 0.73], ["In", 0.116, 0.4057, 0.7646], ["N", 0.2773, 0.8288, 0.8575]]}, "definitions": "The barrier for holes is the channel's valence edge less the insulator's, and that for electrons is the insulator's conduction edge less the channel's. By our own rule, the glass's valence edge passes over one filled level for every 20 anions, which in oxides usually puts it 0.2 to 0.7 eV under the highest, and with nitrogen can put it further. Its conduction edge passes over up to as many empty levels that are spread over fewer than ten atoms.", "run_times": ["r²SCAN and HSE06 on the channel's crystal (4 atoms): 11 s on 16 vCPUs (Intel Xeon).", "melt, quench and vibrations of the glass with PET-MAD, 6 runs (123 atoms): 1,478 to 2,687 s each on 4 vCPUs (AMD EPYC, Intel Xeon).", "r²SCAN relaxation of the glass in the DFT code, 6 runs (123 atoms): 149 to 577 s each on 16 vCPUs (Intel Xeon).", "levels of the glass in the DFT code, once with HSE06 and twice with dielectric-dependent PBE0, 6 runs (123 atoms): 332 to 1,679 s each on 16 vCPUs (Intel Xeon).", "melt and quench of the insulator on the channel with PET-MAD, 10 runs (304 atoms): 1,316 to 3,670 s each on 16 vCPUs (AMD EPYC).", "r²SCAN relaxation of the stack in the DFT code, 10 runs (394 atoms): 278 to 1,284 s each on 16 vCPUs (Intel Xeon)."]}